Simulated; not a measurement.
{"material": "amorphous SiO₂/largely crystalline HfO₂ with an oxide layer of 50% Ge and 50% Sr, at 3.6×10¹⁴ cations/cm²", "family": "thinner and thicker dipole layers between amorphous silica and largely crystalline hafnia", "design": {"dopant": "Sr", "codopant": "Ge", "share": 50, "cations": 4}, "added_cations_1e14_per_cm2": {"Ge": 1.81, "Sr": 1.81}, "method": "Learned potentials made this structure. NEP89 quenched the two films, and PET-MAD relaxed them, and then, with every mass set to 25 u, melted the middle of the stack at 5000 K, held it at 3200 K for 4.5 ps, cooled it to 1400 K in 9 ps and then to 100 K, and relaxed it. r²SCAN at 500 eV (PAW, Γ point, dipole correction) then relaxed it for up to 12 steps, towards 0.12 eV/Å. Atoms tagged 0 stayed where the potentials put them, and those tagged 2 moved as one body. The undoped stacks' and crystalline oxides' values were calculated beforehand in the DFT code, with the same PAW files. A threshold shift is the vacuum step of a blank, which is the same stack with a layer of HfO₂, less this stack's. The blank's layer has as many cations as this one. What HSE06 adds to the blank is taken from a blank with eight. No cell was tested for whether bonds still join the silica to the hafnia.", "check_against_measurements": "At this dose the method failed its check. With La, Al and Y, mean shifts from the blank were 0.165 V off, where predicting no shift gives 0.166, though the three came out in the measured order. From the stack with no layer, which wasn't the check's zero, they were 0.05 V off. The measured values were interpolated or scaled from other doses, and the other elements and quantities are unchecked at this one. No measured shift was compared for Ge. Measured with Sr alone, in other stacks: the most negative of five caps of unknown dose (Kirsch et al., Applied Physics Letters, 2008), whose shifts were 0.25 to 0.6 V in size (Sivasubramani et al., VLSI Symposium 2007).", "limits": "There is no silicon channel, gate metal or fixed charge, and the layer was put at the interface by hand. The potentials have no explicit long-range electrostatics. PET-MAD's energies favour large dipoles more than r²SCAN's do, so it probably exaggerates differences between layers. The slab's free faces can set its gap. The melt's height is fixed by an assumed volume for each oxide, which the added thickness mostly repeats.", "note": "This is one small glass. Its step scatters from glass to glass by 0.6 to 1.2 V, depending on the layer, so only the mean of many is a prediction. A state's shares are as the DFT code divides it among the atoms, and another division would give other shares.", "zero_of_the_shifts": "The blank only adds HfO₂ to HfO₂, which should shift nothing, yet its vacuum step lies 0.21 ± 0.05 V from that of the stack with no layer, for an unknown cause. So the zero of these shifts is unsure by about that much, and those from the blank were mostly more negative than the measured ones.", "threshold_shift_of_all_cells_V": {"mean": -0.44, "standard_error": 0.072, "cells": 128, "mean_from_the_stack_with_no_layer": -0.226}, "r2SCAN": {"vacuum_step_hafnia_less_silica_eV": -1.451, "slab_gap_eV": 3.973, "highest_filled_state_shares": {"O": 0.94, "Si": 0.04, "Hf": 0.0, "Ge": 0.0, "Sr": 0.02}, "lowest_empty_state_shares": {"O": 0.52, "Si": 0.02, "Hf": 0.4, "Ge": 0.04, "Sr": 0.03}, "threshold_shift_V": 0.228, "largest_force_left_eV_per_angstrom": 0.118, "dopants": {"Ge": {"effective_coordination_number": 3.92, "oxygen_bond_angstrom": 1.746, "share_of_its_oxygens_on_Si": 0.43, "share_of_its_oxygens_on_Hf": 0.29}, "Sr": {"effective_coordination_number": 4.51, "oxygen_bond_angstrom": 2.543, "share_of_its_oxygens_on_Si": 0.75, "share_of_its_oxygens_on_Hf": 0.42}}, "Si_O_Si_bridges": 40, "oxygens_on_one_Si": 16, "O_O_bonds": 0}, "structure_from_the_learned_potentials": {"cell_angstrom": [10.5, 10.5, 28.0], "elements": "O O Si O Si O Si O O O O Si O Si O O Si O O O O O O Si O O O O Si O O O Si Si Si O O Si O O Si O Si O O Si Si O O Si O Si Si O Si Si O O O O O O O O O O O Si O O Si Si Hf O O Hf O Hf Hf O O O O O O Hf O Hf O O O O O Hf Hf O Hf Hf O O Hf Hf O O Hf Hf Hf O O Hf O Hf O O O O O O Hf Hf O O O Hf O Hf O O O O O O O O O O O O Hf O O O Hf Hf O O Ge O O Sr Sr O O Ge", "tags": "1110001100010010101011111100111101111010010011000101000010111001101101012222221122122222112122221221112112112121112222121212112111211111211211211111111111", "positions_angstrom": [[6.365, 0.698, 11.492], [6.924, 2.886, 12.959], [1.384, 8.518, 11.068], [10.055, 2.446, 9.032], [4.059, 4.326, 6.082], [10.076, 6.903, 7.873], [5.497, 5.815, 11.685], [8.846, 1.228, 12.228], [9.13, 8.247, 5.995], [6.52, 6.773, 7.836], [8.006, 0.011, 5.927], [4.344, 8.358, 10.934], [5.602, 4.932, 6.016], [1.937, 6.441, 5.774], [1.028, 7.532, 9.843], [5.473, 0.71, 6.664], [7.389, 1.927, 11.757], [7.048, 4.171, 8.068], [0.145, 2.302, 14.787], [9.766, 10.467, 7.78], [8.782, 0.162, 10.04], [5.41, 8.274, 9.758], [5.064, 8.933, 15.685], [5.017, 0.345, 12.298], [4.888, 2.949, 9.192], [2.843, 2.709, 13.336], [3.003, 5.303, 5.236], [2.064, 6.485, 7.399], [9.23, 10.264, 11.51], [7.349, 2.846, 10.394], [2.085, 3.327, 9.362], [9.333, 6.718, 12.144], [3.913, 1.186, 6.508], [8.061, 7.553, 11.566], [6.316, 3.716, 9.46], [4.21, 6.851, 11.535], [1.281, 3.748, 18.874], [9.46, 9.825, 6.29], [5.919, 5.061, 10.323], [7.665, 1.368, 8.121], [1.809, 9.397, 6.031], [7.964, 7.598, 9.936], [6.841, 5.403, 7.013], [6.835, 9.361, 8.04], [8.227, 9.097, 12.042], [0.689, 2.972, 10.169], [6.793, 7.977, 8.895], [0.389, 10.054, 5.506], [3.007, 0.001, 5.798], [1.323, 4.499, 17.404], [3.948, 2.685, 5.789], [3.395, 3.008, 8.502], [1.074, 7.456, 8.234], [0.328, 6.162, 5.469], [9.141, 1.09, 8.796], [9.542, 6.713, 6.347], [4.609, 6.282, 15.786], [3.537, 4.511, 7.562], [0.241, 9.642, 11.365], [4.843, 9.22, 12.249], [0.073, 4.102, 11.051], [3.166, 1.264, 7.954], [1.465, 8.93, 7.594], [1.237, 1.767, 11.199], [2.886, 9.006, 10.659], [2.218, 7.992, 5.269], [9.908, 8.639, 14.076], [9.289, 1.998, 15.643], [8.254, 5.712, 6.233], [3.809, 1.103, 11.477], [6.946, 0.243, 7.17], [2.421, 1.492, 12.255], [9.879, 8.774, 22.327], [2.875, 2.277, 20.758], [8.124, 4.681, 22.754], [8.127, 0.866, 21.239], [9.873, 2.279, 20.755], [4.626, 0.866, 21.242], [4.955, 3.028, 13.652], [5.015, 0.965, 13.769], [2.875, 7.524, 20.742], [1.127, 9.918, 22.759], [9.483, 8.916, 16.906], [8.13, 9.923, 22.76], [9.877, 4.997, 20.939], [6.378, 8.775, 22.331], [6.376, 10.251, 20.95], [1.128, 6.112, 21.222], [9.653, 1.555, 17.177], [0.371, 5.833, 14.334], [4.624, 9.922, 22.764], [0.972, 6.9, 19.031], [9.882, 7.525, 20.739], [2.877, 3.53, 22.34], [6.376, 3.533, 22.335], [8.125, 2.237, 22.711], [4.278, 4.635, 16.88], [9.875, 3.531, 22.337], [9.878, 10.251, 20.943], [2.402, 5.715, 17.28], [4.786, 10.341, 17.125], [1.995, 1.518, 15.092], [4.628, 2.235, 22.715], [6.419, 1.219, 17.184], [8.171, 4.918, 17.067], [1.127, 0.866, 21.237], [5.821, 7.437, 16.909], [8.199, 3.602, 18.673], [1.127, 7.476, 22.698], [9.601, 7.682, 18.665], [1.127, 4.675, 22.755], [9.975, 2.648, 18.807], [8.747, 0.445, 15.253], [10.258, 4.66, 17.12], [6.377, 4.998, 20.934], [8.13, 7.482, 22.693], [6.372, 2.277, 20.755], [2.879, 4.995, 20.941], [2.902, 7.312, 18.622], [8.127, 6.115, 21.22], [2.058, 0.387, 13.384], [4.628, 4.679, 22.756], [8.373, 6.208, 18.844], [2.876, 8.773, 22.33], [8.095, 1.235, 19.187], [2.818, 2.064, 18.552], [1.122, 2.232, 22.712], [2.18, 3.327, 16.61], [4.309, 3.466, 18.584], [8.384, 3.328, 15.601], [6.379, 7.528, 20.741], [3.235, 1.084, 16.7], [3.449, 8.941, 17.834], [1.067, 1.184, 19.121], [4.698, 6.426, 18.527], [6.262, 4.332, 17.351], [4.63, 7.482, 22.693], [8.542, 9.179, 19.213], [6.322, 2.631, 18.62], [2.877, 10.25, 20.946], [4.662, 3.337, 15.471], [4.533, 0.955, 19.051], [4.627, 6.114, 21.22], [8.042, 10.359, 17.744], [7.498, 6.632, 16.307], [6.738, 6.793, 12.136], [0.053, 7.172, 13.372], [1.103, 10.34, 15.747], [1.527, 7.704, 12.491], [3.675, 7.724, 14.1], [9.629, 4.085, 13.158], [6.392, 9.185, 17.824], [4.981, 4.865, 12.846], [10.054, 9.685, 15.429]]}, "structure_after_r2SCAN": {"cell_angstrom": [10.5, 10.5, 28.0], "elements": "O O Si O Si O Si O O O O Si O Si O O Si O O O O O O Si O O O O Si O O O Si Si Si O O Si O O Si O Si O O Si Si O O Si O Si Si O Si Si O O O O O O O O O O O Si O O Si Si Hf O O Hf O Hf Hf O O O O O O Hf O Hf O O O O O Hf Hf O Hf Hf O O Hf Hf O O Hf Hf Hf O O Hf O Hf O O O O O O Hf Hf O O O Hf O Hf O O O O O O O O O O O O Hf O O O Hf Hf O O Ge O O Sr Sr O O Ge", "tags": "1110001100010010101011111100111101111010010011000101000010111001101101012222221122122222112122221221112112112121112222121212112111211111211211211111111111", "positions_angstrom": [[6.355, 0.668, 11.504], [6.911, 2.868, 12.953], [1.385, 8.486, 11.086], [10.055, 2.446, 9.032], [4.059, 4.326, 6.082], [10.076, 6.903, 7.873], [5.516, 5.792, 11.704], [8.84, 1.211, 12.23], [9.13, 8.247, 5.995], [6.52, 6.773, 7.836], [8.006, 0.011, 5.927], [4.346, 8.333, 10.937], [5.602, 4.932, 6.016], [1.937, 6.441, 5.774], [1.026, 7.522, 9.843], [5.473, 0.71, 6.664], [7.375, 1.899, 11.758], [7.048, 4.171, 8.068], [0.156, 2.214, 14.879], [9.766, 10.467, 7.78], [8.805, 0.151, 10.039], [5.41, 8.27, 9.758], [4.987, 8.763, 15.768], [5.009, 0.31, 12.316], [4.89, 2.944, 9.187], [2.842, 2.693, 13.345], [3.003, 5.303, 5.236], [2.064, 6.485, 7.399], [9.237, 10.25, 11.513], [7.344, 2.804, 10.386], [2.09, 3.313, 9.364], [9.34, 6.701, 12.133], [3.913, 1.186, 6.508], [8.07, 7.542, 11.571], [6.325, 3.695, 9.46], [4.223, 6.811, 11.509], [1.292, 3.6, 18.982], [9.46, 9.825, 6.29], [5.938, 5.018, 10.36], [7.665, 1.368, 8.121], [1.809, 9.397, 6.031], [7.959, 7.593, 9.941], [6.841, 5.403, 7.013], [6.835, 9.361, 8.04], [8.236, 9.086, 12.051], [0.691, 2.968, 10.171], [6.793, 7.977, 8.895], [0.389, 10.054, 5.506], [3.007, 0.001, 5.798], [1.314, 4.352, 17.516], [3.948, 2.685, 5.789], [3.396, 3.003, 8.499], [1.074, 7.456, 8.234], [0.328, 6.162, 5.469], [9.141, 1.09, 8.796], [9.542, 6.713, 6.347], [4.617, 6.109, 15.865], [3.537, 4.511, 7.562], [0.247, 9.618, 11.39], [4.842, 9.184, 12.261], [0.075, 4.093, 11.063], [3.166, 1.264, 7.954], [1.465, 8.93, 7.594], [1.237, 1.765, 11.209], [2.885, 8.974, 10.67], [2.218, 7.992, 5.269], [9.922, 8.548, 14.13], [9.29, 1.889, 15.715], [8.254, 5.712, 6.233], [3.798, 1.068, 11.502], [6.946, 0.243, 7.17], [2.41, 1.478, 12.274], [9.853, 8.629, 22.412], [2.849, 2.132, 20.843], [8.098, 4.536, 22.838], [8.101, 0.721, 21.323], [9.847, 2.134, 20.84], [4.6, 0.721, 21.326], [4.94, 3.001, 13.665], [5.01, 0.938, 13.785], [2.849, 7.379, 20.827], [1.101, 9.773, 22.844], [9.494, 8.811, 16.973], [8.104, 9.778, 22.844], [9.851, 4.852, 21.024], [6.351, 8.63, 22.416], [6.349, 10.106, 21.034], [1.102, 5.967, 21.306], [9.619, 1.441, 17.256], [0.37, 5.761, 14.332], [4.597, 9.777, 22.849], [0.948, 6.742, 19.114], [9.856, 7.38, 20.824], [2.851, 3.385, 22.425], [6.35, 3.388, 22.42], [8.098, 2.092, 22.796], [4.25, 4.476, 16.962], [9.849, 3.386, 22.422], [9.852, 10.106, 21.028], [2.381, 5.573, 17.368], [4.763, 10.184, 17.193], [2.007, 1.43, 15.145], [4.602, 2.09, 22.8], [6.398, 1.07, 17.255], [8.132, 4.76, 17.157], [1.101, 0.72, 21.322], [5.794, 7.286, 17.002], [8.168, 3.463, 18.768], [1.101, 7.331, 22.782], [9.584, 7.544, 18.745], [1.101, 4.53, 22.84], [9.959, 2.532, 18.892], [8.76, 0.345, 15.295], [10.236, 4.46, 17.252], [6.351, 4.853, 21.018], [8.104, 7.337, 22.778], [6.346, 2.132, 20.84], [2.852, 4.85, 21.026], [2.877, 7.176, 18.716], [8.101, 5.97, 21.304], [2.026, 0.376, 13.395], [4.602, 4.534, 22.84], [8.36, 6.071, 18.924], [2.85, 8.628, 22.414], [8.063, 1.091, 19.267], [2.803, 1.904, 18.634], [1.096, 2.087, 22.797], [2.172, 3.189, 16.707], [4.295, 3.307, 18.665], [8.374, 3.212, 15.662], [6.353, 7.383, 20.826], [3.241, 0.953, 16.756], [3.421, 8.821, 17.977], [1.04, 1.045, 19.195], [4.671, 6.287, 18.596], [6.236, 4.146, 17.412], [4.604, 7.336, 22.778], [8.518, 9.037, 19.283], [6.302, 2.463, 18.702], [2.851, 10.104, 21.031], [4.609, 3.239, 15.486], [4.516, 0.799, 19.134], [4.601, 5.969, 21.305], [8.029, 10.219, 17.822], [7.477, 6.487, 16.41], [6.74, 6.793, 12.148], [0.061, 7.103, 13.371], [1.099, 10.266, 15.785], [1.53, 7.649, 12.494], [3.773, 7.461, 14.089], [9.678, 3.957, 13.197], [6.385, 9.04, 17.866], [5.002, 4.896, 12.923], [10.054, 9.584, 15.49]]}, "run_times": ["melt and quench of 2 cells with the learned potential PET-MAD, 64 runs (154 atoms): 1,842 to 5,367 s each on 4 vCPUs (AMD EPYC, Intel Xeon).", "r²SCAN relaxation, 128 runs (154 atoms): 109 to 813 s each on 16 vCPUs (AMD EPYC, Intel Xeon).", "HSE06 single point, 4 runs (154 atoms): 447 to 645 s each on 16 vCPUs (AMD EPYC)."]}